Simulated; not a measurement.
{"series": "on hydroxylated α-Al₂O₃(0001), with 15.3 bridging OH per nm²: M(NMe₂)₄ binds at O–H and loses NMe₂ as HNMe₂", "what_changes": "the central atom M", "about": "These values are gathered from the members' own records, and the series may have further members that aren't given here. A pair of members is compared in the methods that have both. The methods disagree on it if two put it in opposite orders, each by more than any stated margin, and it's otherwise too close to tell if one is within that margin. Signs are counted likewise. A percentage is null where the mean size is within the margin. Agreement between methods doesn't show that they're right.", "quantities": [{"quantity": "the adsorption energy, in eV", "methods_and_checks": ["Plane-wave PAW DFT on slabs in the DFT code, with no zero-point terms. A learned potential proposed the structures, r²SCAN+rVV10 converged them, and any other method is a single point on those. This sort of step missed our check against measurements. Against 4 measured apparent activation energies, of silanes with silica's OH and of water with Al–CH₃, with zero-point terms added, r²SCAN+rVV10 was off by 0.27 eV on average (31% of their mean size), and too low in 2. On the same structures the error was 0.26 eV (30%) in HSE06-D3(BJ), 0.28 eV (33%) in rev-vdW-DF2, 0.48 eV (56%) in RPBE. Of 5 differences over 0.3 eV between those cases, r²SCAN+rVV10 had the right sign in 3, and was off by 0.45 eV (55%) on average. One reference was measured in supercritical CO₂, and one is our slope through two measured rates. No barrier of a metal precursor, or on a nitride, was checked. As a rough test of energies, one molecule's ligand exchanges in r²SCAN+rVV10 released this share of a whole cycle's measured heat, which includes the film's condensation: 72% for Al₂O₃. RPBE has no dispersion term, so can put a state that dispersion binds, as it does a large adsorbed molecule, far too high. The methods' agreement is therefore also counted without it."], "members": [{"member": "V", "r²SCAN+rVV10": -0.81, "HSE06-D3(BJ)": -0.89, "rev-vdW-DF2": -0.66, "RPBE": 0.5, "ωB97M-V": -0.86}, {"member": "Zr", "note": "Its own record lists a doubt.", "r²SCAN+rVV10": -1.37, "HSE06-D3(BJ)": -1.45, "rev-vdW-DF2": -1.12, "RPBE": 1.25, "ωB97M-V": -1.4}], "agreement": {"margin": 0.03, "all methods but RPBE": {"on_each_member's_sign": {"agree": 2, "disagree": 0}, "on_each_pair's_order": {"agree": 1, "disagree": 0}}, "all methods": {"on_each_member's_sign": {"agree": 0, "disagree": 2}, "on_each_pair's_order": {"agree": 0, "disagree": 1}}, "HSE06-D3(BJ) against r²SCAN+rVV10": {"on_each_member's_sign": {"agree": 2, "disagree": 0}, "on_each_pair's_order": {"agree": 1, "disagree": 0}, "mean_difference": -0.08, "mean_absolute_difference_as_percent_of_the_mean_size": 7.3, "mean_absolute_difference_in_changes_between_members_as_percent_of_their_mean_size": 0.0}, "rev-vdW-DF2 against r²SCAN+rVV10": {"on_each_member's_sign": {"agree": 2, "disagree": 0}, "on_each_pair's_order": {"agree": 1, "disagree": 0}, "mean_difference": 0.2, "mean_absolute_difference_as_percent_of_the_mean_size": 18.3, "mean_absolute_difference_in_changes_between_members_as_percent_of_their_mean_size": 17.9}, "ωB97M-V against r²SCAN+rVV10": {"on_each_member's_sign": {"agree": 2, "disagree": 0}, "on_each_pair's_order": {"agree": 1, "disagree": 0}, "mean_difference": -0.04, "mean_absolute_difference_as_percent_of_the_mean_size": 3.7, "mean_absolute_difference_in_changes_between_members_as_percent_of_their_mean_size": 3.6}, "RPBE against r²SCAN+rVV10": {"on_each_member's_sign": {"agree": 0, "disagree": 2}, "on_each_pair's_order": {"agree": 0, "disagree": 1}, "mean_difference": 1.97, "mean_absolute_difference_as_percent_of_the_mean_size": 180.3, "mean_absolute_difference_in_changes_between_members_as_percent_of_their_mean_size": 233.9}}}, {"quantity": "the reaction energy, in eV", "methods_and_checks": ["Plane-wave PAW DFT on slabs in the DFT code, with no zero-point terms. A learned potential proposed the structures, r²SCAN+rVV10 converged them, and any other method is a single point on those. This sort of step missed our check against measurements. Against 4 measured apparent activation energies, of silanes with silica's OH and of water with Al–CH₃, with zero-point terms added, r²SCAN+rVV10 was off by 0.27 eV on average (31% of their mean size), and too low in 2. On the same structures the error was 0.26 eV (30%) in HSE06-D3(BJ), 0.28 eV (33%) in rev-vdW-DF2, 0.48 eV (56%) in RPBE. Of 5 differences over 0.3 eV between those cases, r²SCAN+rVV10 had the right sign in 3, and was off by 0.45 eV (55%) on average. One reference was measured in supercritical CO₂, and one is our slope through two measured rates. No barrier of a metal precursor, or on a nitride, was checked. As a rough test of energies, one molecule's ligand exchanges in r²SCAN+rVV10 released this share of a whole cycle's measured heat, which includes the film's condensation: 72% for Al₂O₃. RPBE has no dispersion term, so can put a state that dispersion binds, as it does a large adsorbed molecule, far too high. The methods' agreement is therefore also counted without it."], "members": [{"member": "V", "r²SCAN+rVV10": -0.9, "HSE06-D3(BJ)": -1.07, "rev-vdW-DF2": -0.76, "RPBE": 0.68, "ωB97M-V": -0.96}, {"member": "Zr", "note": "Its own record lists a doubt.", "r²SCAN+rVV10": -2.11, "HSE06-D3(BJ)": -2.3, "rev-vdW-DF2": -1.88, "RPBE": -0.19, "ωB97M-V": -2.27}], "agreement": {"margin": 0.03, "all methods but RPBE": {"on_each_member's_sign": {"agree": 2, "disagree": 0}, "on_each_pair's_order": {"agree": 1, "disagree": 0}}, "all methods": {"on_each_member's_sign": {"agree": 1, "disagree": 1}, "on_each_pair's_order": {"agree": 1, "disagree": 0}}, "HSE06-D3(BJ) against r²SCAN+rVV10": {"on_each_member's_sign": {"agree": 2, "disagree": 0}, "on_each_pair's_order": {"agree": 1, "disagree": 0}, "mean_difference": -0.18, "mean_absolute_difference_as_percent_of_the_mean_size": 12.0, "mean_absolute_difference_in_changes_between_members_as_percent_of_their_mean_size": 1.7}, "rev-vdW-DF2 against r²SCAN+rVV10": {"on_each_member's_sign": {"agree": 2, "disagree": 0}, "on_each_pair's_order": {"agree": 1, "disagree": 0}, "mean_difference": 0.185, "mean_absolute_difference_as_percent_of_the_mean_size": 12.3, "mean_absolute_difference_in_changes_between_members_as_percent_of_their_mean_size": 7.4}, "ωB97M-V against r²SCAN+rVV10": {"on_each_member's_sign": {"agree": 2, "disagree": 0}, "on_each_pair's_order": {"agree": 1, "disagree": 0}, "mean_difference": -0.11, "mean_absolute_difference_as_percent_of_the_mean_size": 7.3, "mean_absolute_difference_in_changes_between_members_as_percent_of_their_mean_size": 8.3}, "RPBE against r²SCAN+rVV10": {"on_each_member's_sign": {"agree": 1, "disagree": 1}, "on_each_pair's_order": {"agree": 1, "disagree": 0}, "mean_difference": 1.75, "mean_absolute_difference_as_percent_of_the_mean_size": 116.3, "mean_absolute_difference_in_changes_between_members_as_percent_of_their_mean_size": 28.1}}}]}